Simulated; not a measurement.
{"formula": "NiZnGa", "space_group": "Pmmm", "property": "Bader charges", "method": {"name": "r²SCAN, with Bader's analysis of the density", "program": "our DFT code", "known_error": "In our tests on over 100 crystals, our DFT code's and VASP's mean charges of an element differed by 0.01 e in the median, and by about 0.3 e at most, in perchlorates, where our DFT code's match a calculation with all the electrons."}, "notes": ["A Bader charge is not an oxidation state: in a salt it's usually smaller, and in an alloy it also counts how the atoms share the space.", "Our own script averages the atoms' charges, and gives any maximum of the density on a bond between two like atoms of a non-metal or metalloid to those atoms.", "Electrons between the atoms, as in an electride, count as an atom's unless the density has a maximum there."], "values": {"mean_charges_e": {"Ni": -0.44, "Zn": 0.21, "Ga": 0.23}, "mean_basin_volumes_Å3": {"Ni": 13.0, "Zn": 15.2, "Ga": 16.0}}, "structure": {"cell": {"a": 2.594, "b": 4.057, "c": 4.208}, "sites": [["Ni", "1a", 0, 0, 0], ["Zn", "1d", 0.5, 0, 0.5], ["Ga", "1f", 0.5, 0.5, 0]], "relaxed_in": "r²SCAN", "starting_structure": "a calculated one from the Alexandria database"}, "ground_state": {"method": "r²SCAN", "program": "our DFT code", "energy_above_hull_meV_per_atom": 50, "magnetic_order": "none"}, "notes_on_the_results": {"notes": ["The remaining notes are on the crystal's structure and ground state.", "Another structure of this formula, one from Alexandria in space group P4_2/mmc, lies 8 meV per atom below the crystal."]}, "run_times": {"this_property": ["Our DFT code, r²SCAN single point with Bader charges (3 atoms, 4,752 k-points): 32 s on 4 vCPUs (Intel Xeon)."]}}